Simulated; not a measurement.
{"formula": "Be2Si2As3P", "space_group": "C2", "property": "point defect", "of": {"defect": "C on As's site", "site": ["As", "4c", 0.25, 0.2577, 0.7682]}, "method": {"name": "HSE06 supercell at one k-point, with the atoms held where r²SCAN left them after a search in PBEsol, and corrected for its size", "program": "VASP 6.6.1, with our DFT code for the band gap and the permittivities, and pydefect 0.10.1 for the correction", "known_error": "Only two deep acceptors' levels were checked, which were 0.06 and 0.13 eV deeper than measured."}, "notes": ["Charges from +1 to −1 were calculated, in a supercell of 48 atoms whose images lie 9.9 Å apart. There, at one mean-value k-point, away from Γ, VASP relaxed nine defect structures with PBEsol, and then, with r²SCAN, the best at each charge that the defect held. A relaxation stops, often at its first step in the second functional, once it is predicted to gain under 4 meV more in the first or 8 meV in the second, and that gain is counted. One that runs out of steps may have up to 50 meV left. The size correction (after Kumagai and Oba) uses a static permittivity of 10.3 to 10.7 by axis. Of two sites it is on the one that is lowest at a charge of −1, by 0.16 eV in PBEsol. Its other charges were started only there, and on another site its levels may differ.", "Only the nearest neighbours are listed, so longer bonds may be left out.", "A shallow level's depth isn't the hybrid's own, since the model takes its mass and permittivity from the study in r²SCAN.", "The remaining notes are on the crystal's structure and ground state.", "The gap in r²SCAN is typically 20 to 30% too narrow, by our tests."], "caution": "Some of these results are doubtful; see the notes after them.", "values": {"host_band_gap_eV": 1.6, "stable_charges": [0, -1], "transition_levels": [{"charges": "0/-1", "above_valence_band_eV": 0.05, "below_conduction_band_eV": 1.56, "kind": "shallow acceptor"}]}, "structure": {"cell": {"a": 11.766, "b": 5.283, "c": 5.275, "beta": 116.52}, "sites": [["Be", "4c", 0.1219, 0, 0.8638], ["Si", "4c", 0.1232, 0.5138, 0.379], ["As", "2a", 0, 0.2419, 0], ["As", "4c", 0.25, 0.2577, 0.7682], ["P", "2b", 0, 0.7697, 0.5]], "relaxed_in": "r²SCAN", "starting_structure": "a calculated one from the Open Quantum Materials Database"}, "ground_state": {"method": "r²SCAN", "program": "our DFT code", "energy_above_hull_meV_per_atom": 4, "magnetic_order": "none"}, "notes_on_the_results": {"notes": ["VASP then ran HSE06 on two of the defect's structures and on the perfect cell, with the atoms held. Those are the states that were stable in r²SCAN or might become so, and the hybrid hasn't tested any other charge. The valence-band top is the perfect cell's highest level, moved by r²SCAN's step from its k-point to the true top, and the gap of 1.6 eV is HSE06's by our DFT code.", "As the Fermi level rises through the gap, the defect's charge goes from 0 to −1. (0/−1) is shallow: no deeper state of its hole was found, and a hydrogen-like model with a calculated band mass of 0.37 free-electron masses binds it by roughly 0.047 eV. No positive state was found to be stable in the gap.", "Counting from the valence-band top, the study from r²SCAN's energies, in the same gap, has (0/−1) shallow, about 0.047 eV from the valence-band top by a hydrogen-like model.", "At a charge of −1, it has 2 Be at 1.87 Å and 2 Si at 1.88 Å, where As had 2 Be at 2.25 Å and 2 Si at 2.35 Å.", "In HSE06 some of the charge is in a band at a charge of 0, so that state is left out.", "These further numbers aren't settled. A state at a charge of 0 isn't counted, since some of the charge is in a band. If it is counted, then by HSE06's own states, at 0 and −1, (0/−1) lies 0.29 eV above the valence-band top. The energy of so spread a hole depends on the cell. At its one k-point, the perfect crystal's highest filled level lies 0.12 eV below the valence-band top, and the hole gains up to 0.15 eV by exchange with itself."]}, "run_times": {"this_property": ["Our DFT code, r²SCAN single point (8 atoms, 60 k-points): 9 s on 4 vCPUs (AMD EPYC).", "Our DFT code, HSE06 single point with band energies, 2 runs (8 atoms, 5×5×5 k-mesh, bands at 1 k-point): 63 to 67 s each on 16 vCPUs (AMD EPYC).", "Our DFT code, r²SCAN single point with band energies (8 atoms, 128 k-points, bands at 4 k-points): 13 s on 4 vCPUs (AMD EPYC).", "Our DFT code, r²SCAN DFPT Γ-point phonons, permittivity and Born charges with their ground state (8 atoms, 147 k-points, 9×9×9 k-mesh for the density and further k-points of its own for the field's response): 96 s on 16 vCPUs (AMD EPYC).", "pydefect, finite-size charge corrections, 9 runs: 2 to 4 s each on 4 vCPUs, summing to 20 s.", "Its runs, timed or not, include those on the perfect crystal, and the semilocal search for the defect's structures."]}}